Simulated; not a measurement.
{"fragment": "cyclo[CCCHCHCCHCHCH]", "formula": "C8H5", "face": "Rh(100)", "about": "Part of a network of reactions for the thermal atomic layer deposition of Rh on itself. The slab was cut from the crystal at rev-vdW-DF2's lattice (a = 3.811 Å), and is 7.6 Å thick, with its lowest 60% of atoms held. In rev-vdW-DF2 its surface energy is 14% above that of the lowest face that was tried, (111). In rev-vdW-DF2's tests of this slab with Cl, CO and an adatom, a finer k-mesh than the energies' moved an energy of adsorption by up to 0.01 eV (0.6%), a wider cell (where the site was the same) by 0.007 eV (0.4%), and more held layers by 0.02 eV (1.1%), where the percentages are of those energies' mean size.", "method": "Plane-wave PAW DFT. rev-vdW-DF2 made the structures and vibrations, from starts that learned potentials proposed, and r²SCAN+rVV10, optB88-vdW and RPBE are single points on those structures. optB88-vdW is close kin to rev-vdW-DF2, so their agreement shows little, and RPBE has no dispersion, so it binds large fragments too weakly. A star marks what is adsorbed. Each fragment is alone in its cell on a clean face, where a film that grows is crowded and rough. Energies are electronic, with no zero-point energy unless they say so. The slab is Rh80, with its lowest 48 atoms held, in a cell of 1.16 nm² by 25 Å, with a dipole correction. Its k-mesh is 2×2 shifted for structures and 3×3 for energies, which are extrapolated from a Gaussian smearing of 0.2 eV. Each energy had a search for lower electronic states. rev-vdW-DF2's also tested for a magnet, and the other methods have spin only where it found one. Free molecules and solids were relaxed in rev-vdW-DF2 too, in cells and meshes of their own, and each method has one cutoff for them and the slab. Atoms count as bonded within 1.22 times the sum of their covalent radii plus 0.1 Å, and hollows of different stacking aren't told apart. Wavenumbers are with the slab held still, so by the reduced mass the stretch of a bond to one of its atoms is too low, by up to about half where that atom is much the lighter.", "search": "The learned potential PET-MAD relaxed 112 starts, which were made by docking it at random sites. It then tried 96 changes to the lowest. Another learned potential relaxed 144 more starts. DFT relaxed 5 of the proposed structures.", "known_errors": ["Against 9 binding energies of H, O and small molecules on Ru, Rh and Ir, derived from measurements, the mean absolute error was 0.33 eV (29% of the mean size) in rev-vdW-DF2, 0.49 (43%) in r²SCAN+rVV10, 0.33 (29%) in optB88-vdW and 0.29 (25%) in RPBE. In rev-vdW-DF2, all of them were too strong. RPBE's error is mostly that of NH₃ and two alkanes, which it binds too weakly or not at all. In rev-vdW-DF2, 7 differences between them of over 0.2 eV (0.61 on average) were 25% off, and 100% had the right sign. So rev-vdW-DF2 missed our pass mark (0.2 eV and 25%, with differences under 50% off and 85% right in sign). Trends between faces are barely tested. No measured case had a halogen, a precursor or a large ligand, or was on Mo or a compound.", "A random 75 early fragments were searched again, about three times as hard and from another seed. In rev-vdW-DF2 that found a state over 0.1 eV lower (3% of a mean formation energy) in 6 of them, by at most 0.8 eV. The larger ones among them had had about 50 to 65 starts on PET-MAD, where later ones have 112."], "first_starts_that_became_something_else_on_PET-MAD": {"[C]1[CH][CH][C]2[CH][CH][CH][C]12*": 6, "cyclo[CCCHCCCHCHCH]* + H*": 6, "cyclo[CCCCHCHCCHCH]* + H*": 4, "cyclo[CCCHCHCCCHCH]* + H*": 3, "others": 6}, "formation_energy_eV": {"reaction": "8 CH4(g) → cyclo[CCCHCHCCHCHCH]* + 13.5 H2(g)", "rev-vdW-DF2": 8.05, "r²SCAN+rVV10": 8.87, "optB88-vdW": 8.23, "RPBE": 11.01, "range": "2.96 eV, 33% of their mean size (0.82 eV without RPBE)", "signs": "agree"}, "in_rev-vdW-DF2": {"bonded": "C to 2 Rh (×3); C to 1 Rh (×5)", "bonds_to_the_slab_Å": {"C1–Rh(s)": [2.04, 2.11], "C2–Rh(s)": [2.05, 2.12], "C3–Rh(s)": [2.14], "C5–Rh(s)": [2.32], "C7–Rh(s)": [2.2], "C9–Rh(s)": [2.01, 2.12], "C10–Rh(s)": [2.17], "C12–Rh(s)": [2.21]}, "own_bonds_Å": {"C1–C2": 1.41, "C2–C3": 1.45, "C3–C5": 1.43, "C5–C7": 1.45, "C7–C9": 1.47, "C9–C10": 1.45, "C1–C12": 1.45, "C10–C12": 1.43}, "bader_charge_e": -0.53, "bader_charges_e": {"C1": -0.19, "C2": -0.18, "C3": -0.05, "C5": -0.07, "C7": -0.06, "C9": -0.19, "C10": -0.05, "C12": -0.04}, "work_function_eV": {"clean": 5.37, "with_it": 4.54}, "d_band_centre_of_the_bonded_atoms_when_clean_eV": -1.69, "largest_move_of_a_slab_atom_Å": 0.25, "wavenumbers_cm-1": "148 177 220 258 287 323 366 375 401 425 455 482 568 669 702 735 786 815 819 838 856 897 921 937 1065 1104 1195 1210 1295 1311 1342 1347 1388 1418 2939 3017 3030 3043 3044", "poses_and_their_eV_above_it_on_the_structures_mesh": [["C to 2 Rh (×3); C to 1 Rh (×5)", 0.0], ["C to 2 Rh (×3); C to 1 Rh (×5)", 0.16], ["C to 2 Rh (×3); C to 1 Rh (×5)", 0.17], ["C to 2 Rh (×3); C to 1 Rh (×4)", 0.33]], "structure_Å": "C1 0.00 0.00 1.54; C2 0.05 -1.41 1.52; C3 0.89 -2.37 2.19; H4 0.44 -3.31 2.53; C5 2.32 -2.32 2.26; H6 2.77 -3.23 2.65; C7 3.29 -1.28 1.98; H8 4.22 -1.38 2.55; C9 2.98 0.11 1.61; C10 2.15 1.11 2.26; H11 2.59 2.06 2.59; C12 0.72 1.03 2.27; H13 0.17 1.91 2.62; Rh(s) -1.28 0.64 0.09; Rh(s) 1.49 0.71 0.23; Rh(s) -1.29 -2.06 0.11; Rh(s) 1.43 -2.20 0.12; Rh(s) 4.12 -2.05 0.09; Rh(s) 4.18 0.66 0.10"}, "run_times": ["a search for a fragment's poses with the learned potential PET-MAD (93 atoms): 670 s on 16 vCPUs (Intel Xeon).", "relaxations with a learned potential, and not DFT (93 atoms): 24 s on one shared H100.", "rev-vdW-DF2 relaxation of a slab, 6 runs (80 to 93 atoms): 67 to 222 s each on 16 vCPUs (AMD EPYC, Intel Xeon).", "rev-vdW-DF2 single point on a slab, with a search for lower electronic states, 3 runs (80 to 93 atoms): 36 to 519 s each on 16 vCPUs (AMD EPYC).", "r²SCAN+rVV10 single point on a slab, with a search for lower electronic states, 2 runs (80 to 93 atoms): 157 to 194 s each on 16 vCPUs (AMD EPYC).", "optB88-vdW single point on a slab, with a search for lower electronic states, 2 runs (80 to 93 atoms): 108 to 129 s each on 16 vCPUs (AMD EPYC, Intel Xeon).", "RPBE single point on a slab, with a search for lower electronic states, 2 runs (80 to 93 atoms): 85 to 153 s each on 16 vCPUs (AMD EPYC, Intel Xeon).", "rev-vdW-DF2 force constants of an adsorbate by finite differences in the DFT code, 3 runs (93 atoms): 1,007 to 2,224 s each on 16 vCPUs (AMD EPYC, Intel Xeon)."]}